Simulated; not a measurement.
{"formula": "TiPdAg2", "space_group": "P4mm", "property": "orbital make-up of the electronic states", "method": {"name": "r²SCAN, with Löwdin's projections of the states", "program": "our DFT code", "known_error": "In our tests on 61 crystals, our DFT code and VASP agreed within 0.05 eV on a centre and 1 point on a share nine times in ten, but another choice of orbitals often changes a share by 10 to 60% of itself, and typically moves a centre by 0.1 eV, or by 0.3 for an early metal's d and 0.7 for a metal's p."}, "notes": ["Our DFT code projects the states on free atoms' orbitals, made orthogonal by Löwdin's method, and our own script averages over energy, so counts and shares are approximate.", "A shell's centre is the mean energy of the middle 80% of its filled states, over all its element's atoms, and its marks are the means around their 10% and 90% points. Its count includes its share of the bonds, so a formally empty shell has one too.", "Energies are from the Fermi level, and states are counted down to −12 eV, or −17 for Ti 3d. A shell may have gaps between its marks, so its centre is a mean and needn't be a level. Weight in a distant band can pull a mark far out, and the centre too.", "Densities of states are of both spins, and are converged to about 5%, except beside narrow peaks and in dips. Those at the Fermi level are averaged over about 0.1 eV, so beside a steep edge they take in its tail.", "The rest of the states lies in shells that aren't named, such as most elements' outer s, or in no orbital, as between the atoms. Most metals' empty p shells aren't projected on, so their neighbours' counts and shares take in part of that weight.", "The remaining notes are on the crystal's structure and ground state.", "r²SCAN can give a metal moments that are too large, or that the real one lacks, and can choose the wrong order."], "caution": "The crystal's structure or ground state is in some doubt; see the notes after the results.", "structure": {"cell": {"a": 2.886, "c": 7.928}, "sites": [["Ti", "1a", 0, 0, 0], ["Pd", "1b", 0.5, 0.5, 0.2201], ["Ag", "1a", 0, 0, 0.4762], ["Ag", "1b", 0.5, 0.5, 0.7374]], "relaxed_in": "r²SCAN", "starting_structure": "a calculated one from the Alexandria database"}, "values": {"filled_shells": {"Ti 3d": {"electrons_per_atom": 2.8, "centre_eV": -1.73, "lower_mark_eV": -4.6, "upper_mark_eV": -0.2}, "Pd 4d": {"electrons_per_atom": 9.3, "centre_eV": -3.3, "lower_mark_eV": -4.9, "upper_mark_eV": -1.8}, "Ag 4d": {"electrons_per_atom": 9.8, "centre_eV": -4.84, "lower_mark_eV": -6.1, "upper_mark_eV": -3.3}}, "states_at_the_fermi_level_per_eV_per_atom": 0.59, "mean_states_per_eV_per_atom_in_ranges_from_the_fermi_level": {"−1.5 to 0 eV": 0.57, "−0.3 to 0 eV": 0.58, "0 to 0.3 eV": 0.53, "0 to 1.5 eV": 0.66}, "shares_at_the_fermi_level_percent": {"Ti 3d": 56, "Pd 4d": 11, "Ag 4d": 4, "the rest": 28}, "states_at_the_fermi_level_per_eV_per_atom_of_its_element": {"Ti 3d": 1.33, "Pd 4d": 0.27, "Ag 4d": 0.052}}, "ground_state": {"method": "r²SCAN", "program": "our DFT code", "energy_above_hull_meV_per_atom": 95, "magnetic_order": "antiferromagnetic", "kind_of_order_is_decided_in_this_method": false}, "notes_on_the_results": {"notes": ["Within 1.5 eV of the Fermi level the density of states, per eV and atom and averaged over about 0.1 eV, is highest (0.82) at +0.75 eV. Within 1.5 eV of the Fermi level it is lowest (0.39) at the lower end of that range.", "The remaining notes are on the crystal's structure and ground state.", "The magnetic order is undecided, since the lowest states are too close to rank with confidence."]}, "run_times": {"this_property": ["Our DFT code, r²SCAN single point with density of states (8 atoms, 432 k-points, 2,645-point k-mesh for the density of states, spin-polarised): 43 s on 16 vCPUs (Intel Xeon)."]}}